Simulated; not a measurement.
{"formula": "BaAuGa", "space_group": "P-6m2", "property": "electric field gradients and quadrupole couplings", "method": {"name": "r²SCAN", "program": "dft", "known_error": "These runs use the DFT code's usual PAW data, as the ground state did."}, "notes": ["The gradients are for atoms at rest. Vzz is the tensor's principal value of largest size. A coupling is the size of eQVzz/h, for the isotope's tabulated quadrupole moment Q (Stone, IAEA, INDC(NDS)-0833, 2021).", "Spin–orbit coupling is left out, which can move the gradients at and beside Au. In our tests it moved some heavy elements' by next to nothing, and Bi's in Bi₂Se₃ by over half.", "The gradients are those of the magnetic state, whose order, uneven filling of the orbitals or slight distortion can give a site a gradient or an asymmetry that the structure's symmetry forbids. Where it makes a site's atoms differ, the largest is given. An NQR line leaves out the hyperfine field of that order, which would split it."], "caution": "Some of these results are doubtful; see the notes after them.", "values": {"sites": {"Ba": {"Vzz_1e21_V_per_m2": -7.98, "asymmetry": 0.23, "isotope": "137Ba", "quadrupole_coupling_size_MHz": 45.5, "highest_NQR_line_MHz": 23.0}, "Au": {"Vzz_1e21_V_per_m2": 38.8, "asymmetry": 0.04, "Vzz_axis": "along c", "isotope": "197Au", "quadrupole_coupling_size_MHz": 513, "highest_NQR_line_MHz": 256}, "Ga": {"Vzz_1e21_V_per_m2": 6.69, "asymmetry": 0.0, "isotope": "69Ga", "quadrupole_coupling_size_MHz": 27.7, "highest_NQR_line_MHz": 13.8}}}, "structure": {"cell": {"a": 4.609, "c": 4.616}, "sites": [["Ba", "1a", 0, 0, 0], ["Au", "1d", "1/3", "2/3", 0.5], ["Ga", "1f", "2/3", "1/3", 0.5]], "relaxed_in": "r²SCAN", "starting_structure": "a calculated one from the Alexandria database"}, "ground_state": {"method": "r²SCAN", "program": "dft", "energy_above_hull_meV_per_atom": 63, "magnetic_order": "antiferromagnetic"}, "notes_on_the_results": {"notes": ["By Löwdin's projections in the DFT code, Au's d orbitals hold 9.63 electrons, and dxy + dx²−y² − (dxz + dyz)/2 − dz² is −0.06, with z along the axis of Vzz. These counts move charge from anions to cations, so they compare only between sites with like neighbours, and to about 0.03 electron. A positive imbalance makes Vzz more positive, but uneven p orbitals, which aren't counted, often outweigh it.", "The gradient at Au is less sure than the known error says. Those of linear gold(I) were 11 to 38% too small, and those of square-planar gold(III) up to 1.9 mm/s off, most of all where the measured one is near zero.", "At Ba and Ga, a coarser mesh of k-points may change the gradient by up to a quarter, or by 0.04 × 10²¹ V/m² where it is small.", "The remaining notes are on the crystal's structure and ground state.", "The crystal lies 63 meV per atom above another structure of this formula, one from OQMD in space group P2_13.", "Only some starts reach its moments, and DFT often gives such a metal moments that the real one lacks, so this one's may not be real.", "In its magnetic order, a distortion strains the crystal by up to 0.2%, which is averaged out in the structure that is given."]}, "run_times": {"this_property": ["r²SCAN single point with electric field gradients (6 atoms, 2,592 k-points, spin-polarised): 1.8 min on 16 vCPUs (Intel Xeon).", "r²SCAN single point with electric field gradients on a coarser k-mesh as a check, 3 runs (6 atoms, 1,152 k-points, spin-polarised): 2.1 to 4.1 min each on 4 vCPUs (Intel Xeon), summing to 9.6 min.", "r²SCAN search for the lowest filling of the orbitals with electric field gradients on a coarser k-mesh as a check (6 atoms, 1,152 k-points, spin-polarised): 2.6 min on 4 vCPUs (Intel Xeon).", "r²SCAN single point (6 atoms, 2,048 k-points, spin-polarised): 87 s on 16 vCPUs (Intel Xeon).", "Together these used 1.7 vCPU-hours."]}}